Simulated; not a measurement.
{"formula": "CaPt", "space_group": "P6_3/mmc", "property": "orbital make-up of the electronic states", "method": {"name": "r²SCAN, with Löwdin's projections of the states", "program": "our DFT code", "known_error": "In our tests on 61 crystals, our DFT code and VASP agreed within 0.05 eV on a centre and 1 point on a share nine times in ten, but another choice of orbitals often changes a share by 10 to 60% of itself, and typically moves a centre by 0.1 eV, or by 0.3 for an early metal's d and 0.7 for a metal's p."}, "notes": ["Our DFT code projects the states on free atoms' orbitals, made orthogonal by Löwdin's method, and our own script averages over energy, so counts and shares are approximate.", "A shell's centre is the mean energy of the middle 80% of its filled states, over all its element's atoms, and its marks are the means around their 10% and 90% points. Its count includes its share of the bonds, so a formally empty shell has one too.", "Energies are from the Fermi level, and states are counted down to −12 eV. A shell may have gaps between its marks, so its centre is a mean and needn't be a level. Weight in a distant band can pull a mark far out, and the centre too.", "Densities of states are of both spins, and are converged to about 5%, except beside narrow peaks and in dips. Those at the Fermi level are averaged over about 0.1 eV, so beside a steep edge they take in its tail.", "The empty d shell of Ca is projected on for the shares, and not for the counts.", "The d shell of Ca is wide enough to take in part of the neighbours' states, so its weight at the Fermi level can be too high.", "These states are calculated without spin–orbit coupling, which would split Pt 5d."], "caution": "Some of these results are doubtful; see the notes after them.", "values": {"filled_shells": {"Pt 5d": {"electrons_per_atom": 9.5, "centre_eV": -2.86, "lower_mark_eV": -4.0, "upper_mark_eV": -1.5}}, "states_at_the_fermi_level_per_eV_per_atom": 0.31, "mean_states_per_eV_per_atom_in_ranges_from_the_fermi_level": {"−1.5 to 0 eV": 0.46, "−0.3 to 0 eV": 0.27, "0 to 0.3 eV": 0.33, "0 to 1.5 eV": 0.39}, "shares_at_the_fermi_level_percent": {"Ca 3d": 33, "Pt 5d": 20, "the rest": 47}, "states_at_the_fermi_level_per_eV_per_atom_of_its_element": {"Ca 3d": 0.21, "Pt 5d": 0.12}}, "structure": {"cell": {"a": 4.543, "c": 5.387}, "sites": [["Ca", "2c", "1/3", "2/3", 0.25], ["Pt", "2a", 0, 0, 0]], "relaxed_in": "r²SCAN", "starting_structure": "a calculated one from the Open Quantum Materials Database"}, "ground_state": {"method": "r²SCAN", "program": "our DFT code", "energy_above_hull_meV_per_atom": 0, "magnetic_order": "none"}, "notes_on_the_results": {"notes": ["Within 1.5 eV of the Fermi level the density of states, per eV and atom and averaged over about 0.1 eV, is highest (0.93) at −1.05 eV. Within 1.5 eV of the Fermi level it is lowest (0.25) at −0.75 eV.", "The rest of the states lies in shells that aren't named, such as most elements' outer s, or in no orbital, as between the atoms. At the Fermi level it is so large that the named shells are a poor description. Most metals' empty p shells aren't projected on, so their neighbours' counts and shares take in part of that weight.", "The remaining notes are on the crystal's structure and ground state.", "Learned potentials relaxed some other structures of this formula and put them higher, and DFT didn't calculate them, so one may still be lower."]}, "run_times": {"this_property": ["Our DFT code, r²SCAN single point with density of states, 2 runs (4 atoms, 567 k-points, 3,468-point k-mesh for the density of states): 13 to 15 s each on 4 vCPUs (AMD EPYC).", "Of these, the runs added for the analysis of the shells (methods run: r²SCAN) used 52 vCPU-seconds.", "Of these, the runs added for the analysis of the Fermi level (methods run: r²SCAN) used 60 vCPU-seconds.", "A calculation may also rest on runs that weren't added for it."]}}